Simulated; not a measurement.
{"formula": "Ba2AgCuSe2F2", "space_group": "P-4m2", "property": "dielectric response", "method": {"name": "r²SCAN perturbation theory, at 0 K", "program": "dft", "known_error": "In our tests against measurements, in r²SCAN, electronic permittivities over 5, in transition metals' compounds, were typically 16% too high (12 crystals)."}, "notes": ["Our six compounds of Cu had electronic permittivities 15 to 38% too high.", "The indices and the reflectance, at normal incidence, hold well below the gap and above the vibrations, and the polarisability is by Clausius and Mossotti's relation. A single permittivity is a mean over directions, and the single index and the reflectance follow from the mean electronic permittivity. The principal indices are listed lowest first, and the birefringence is their spread.", "Tensors have x along a and y in the plane of a and b, and a Born tensor is that of the atom at its site's listed position, with a row for each direction of the field. An element's sites are numbered in the structure's order.", "The listed frequencies are harmonic, at Γ and transverse, with each degenerate set given once, and a negative one is imaginary. Stability away from Γ wasn't calculated.", "The remaining notes are on the crystal's structure and ground state.", "r²SCAN puts Cu's and Ag's filled d levels too high, so such a compound's gap is typically 0.6 to 1.1 eV too narrow, and can close."], "caution": "Some of these results are doubtful; see the notes after them.", "values": {"static_permittivity": null, "electronic_permittivity": 5.23, "ionic_permittivity": null, "refractive_index": 2.29, "principal_refractive_indices": [2.064, 2.391, 2.391], "birefringence": 0.327, "reflectance_below_the_gap": 0.153, "electronic_polarisability_Å3_per_formula_unit": 24.1, "static_permittivity_tensor": null, "electronic_permittivity_tensor": [[5.72, 0, 0], [0, 5.72, 0], [0, 0, 4.26]], "born_charges_e": [{"site": "Ag", "mean": 0.91, "tensor": [[1.16, 0, 0], [0, 1.16, 0], [0, 0, 0.4]]}, {"site": "Ba", "mean": 2.97, "tensor": [[2.76, 0, 0], [0, 2.77, 0], [0, 0, 3.39]]}, {"site": "Cu", "mean": 1.02, "tensor": [[1.29, 0, 0], [0, 1.29, 0], [0, 0, 0.48]]}, {"site": "Se", "mean": -2.19, "tensor": [[-2.65, 0, 0], [0, -2.44, 0], [0, 0, -1.48]]}, {"site": "F1", "mean": -1.75, "tensor": [[-1.44, 0, 0], [0, -1.44, 0], [0, 0, -2.35]]}, {"site": "F2", "mean": -1.75, "tensor": [[-1.44, 0, 0], [0, -1.44, 0], [0, 0, -2.36]]}], "infrared_active_frequencies_cm-1": [-8, 35, 59, 79, 81, 93, 125, 160, 203, 207, 254, 270], "permittivity_that_each_adds": null, "other_optical_frequencies_cm-1": [126, 164], "highest_polar_longitudinal_frequency_cm-1": 344}, "structure": {"cell": {"a": 4.302, "c": 9.312}, "sites": [["Ag", "1a", 0, 0, 0], ["Ba", "2g", 0, 0.5, 0.3354], ["Cu", "1b", 0.5, 0.5, 0], ["Se", "2g", 0, 0.5, 0.8316], ["F", "1c", 0.5, 0.5, 0.5], ["F", "1d", 0, 0, 0.5]], "relaxed_in": "r²SCAN", "starting_structure": "a calculated one from the Open Quantum Materials Database"}, "ground_state": {"method": "r²SCAN", "program": "dft", "energy_above_hull_meV_per_atom": 27, "magnetic_order": "none"}, "notes_on_the_results": {"notes": ["The static permittivity is too unsure to count as a result. A polar vibration, at 8i cm⁻¹, is too near zero to tell whether the crystal would distort, since for such a vibration a real frequency under 20 cm⁻¹ can't be told from an imaginary one. From the electrons and the real vibrations alone, the static permittivity would be 13.7 in the plane of a and b and 14.3 along c, with a mean of 13.9. That leaves out a polar vibration that came out imaginary or at zero, so a real crystal's value may be far higher for a field along that vibration's dipole.", "The lowest optical vibration's kinetic energy is 44% Cu, 25% Se, 18% Ag and 12% Ba, and the highest one's 88% F."]}, "run_times": {"this_property": ["r²SCAN DFPT Γ-point phonons, permittivity and Born charges with their ground state (8 atoms, 100 k-points, further k-points of its own for the field's response): 39 s on 16 vCPUs (AMD EPYC).", "r²SCAN DFPT Γ-point phonons with their ground state (8 atoms, 384 k-points): 50 s on 16 vCPUs (AMD EPYC).", "Together these used 24 vCPU-minutes."]}}